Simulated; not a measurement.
{"formula": "PdPt2Ag6", "space_group": "C2/m", "property": "Bader charges", "method": {"name": "r²SCAN, with Bader's analysis of the density", "program": "our DFT code", "known_error": "In our tests on over 100 crystals, our DFT code's and VASP's mean charges of an element differed by 0.01 e in the median, and by about 0.3 e at most, in perchlorates, where our DFT code's match a calculation with all the electrons."}, "notes": ["Sites are numbered by element in the order of the structure's list, and are given only where an element's atoms differ by 0.05 e or more.", "A Bader charge is not an oxidation state: in a salt it's usually smaller, and in an alloy it also counts how the atoms share the space.", "Our own script averages the atoms' charges, and gives any maximum of the density on a bond between two like atoms of a non-metal or metalloid to those atoms.", "Electrons between the atoms, as in an electride, count as an atom's unless the density has a maximum there.", "The values leave out spin–orbit coupling."], "values": {"mean_charges_e": {"Pd": -0.2, "Pt": -0.31, "Ag": 0.14}, "charges_of_unlike_sites_e": {"Ag1": 0.17, "Ag2": 0.1, "Ag3": 0.14}, "mean_basin_volumes_Å3": {"Pd": 17.3, "Pt": 18.4, "Ag": 15.9}}, "structure": {"cell": {"a": 7.591, "b": 4.714, "c": 8.392, "beta": 96.54}, "sites": [["Pd", "2a", 0, 0, 0], ["Pt", "4i", 0.3323, 0, 0.5473], ["Ag", "4i", 0.0019, 0, 0.3351], ["Ag", "4i", 0.3317, 0, 0.8864], ["Ag", "4i", 0.3364, 0, 0.2187]], "relaxed_in": "r²SCAN", "starting_structure": "a calculated one from the Alexandria database"}, "ground_state": {"method": "r²SCAN", "program": "our DFT code", "energy_above_hull_meV_per_atom": 69, "magnetic_order": "none"}, "run_times": {"this_property": ["Our DFT code, r²SCAN single point with Bader charges (9 atoms, 605 k-points): 18 s on 16 vCPUs (Intel Xeon)."]}}